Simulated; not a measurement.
{"formula": "Pd3PtGe4", "space_group": "Pm", "property": "electric field gradients and quadrupole couplings", "method": {"name": "r²SCAN", "program": "our DFT code", "known_error": "These runs use's own PAW data, which differ from the ground state's."}, "notes": ["The gradients are for atoms at rest. Vzz is the tensor's principal value of largest size. A coupling is the size of eQVzz/h, for the isotope's tabulated quadrupole moment Q (Stone, IAEA, INDC(NDS)-0833, 2021). A site's number counts its element's sites in the structure's order.", "Spin–orbit coupling is left out, which can move the gradients at and beside Pt. In our tests it moved some heavy elements' by next to nothing, and Bi's in Bi₂Se₃ by over half.", "We haven't compared a gradient at Pt with measurement, so the known error doesn't cover it."], "values": {"sites": {"Pd1": {"Vzz_1e21_V_per_m2": 2.94, "asymmetry": 0.2, "isotope": "105Pd", "quadrupole_coupling_size_MHz": 47.0, "highest_NQR_line_MHz": 14.0}, "Pd2": {"Vzz_1e21_V_per_m2": 2.8, "asymmetry": 0.44, "isotope": "105Pd", "quadrupole_coupling_size_MHz": 44.7, "highest_NQR_line_MHz": 13.0}, "Pd3": {"Vzz_1e21_V_per_m2": 2.11, "asymmetry": 0.27, "isotope": "105Pd", "quadrupole_coupling_size_MHz": 33.7, "highest_NQR_line_MHz": 9.97}, "Pt": {"Vzz_1e21_V_per_m2": 7.13, "asymmetry": 0.17, "Vzz_axis": "along b"}, "Ge1": {"Vzz_1e21_V_per_m2": -6.69, "asymmetry": 0.7, "isotope": "73Ge", "quadrupole_coupling_size_MHz": 31.7, "highest_NQR_line_MHz": 5.07}, "Ge2": {"Vzz_1e21_V_per_m2": -5.95, "asymmetry": 0.58, "isotope": "73Ge", "quadrupole_coupling_size_MHz": 28.2, "highest_NQR_line_MHz": 4.57}, "Ge3": {"Vzz_1e21_V_per_m2": -7.92, "asymmetry": 0.54, "isotope": "73Ge", "quadrupole_coupling_size_MHz": 37.5, "highest_NQR_line_MHz": 6.1}, "Ge4": {"Vzz_1e21_V_per_m2": -6.7, "asymmetry": 0.57, "isotope": "73Ge", "quadrupole_coupling_size_MHz": 31.7, "highest_NQR_line_MHz": 5.15}}}, "structure": {"cell": {"a": 5.769, "b": 3.61, "c": 6.231, "beta": 90.03}, "sites": [["Pd", "1a", 0, 0, 0], ["Pd", "1a", 0.4996, 0, 0.8881], ["Pd", "1b", 0.0047, 0.5, 0.383], ["Pt", "1b", 0.5034, 0.5, 0.501], ["Ge", "1a", 0.3173, 0, 0.2745], ["Ge", "1a", 0.812, 0, 0.6114], ["Ge", "1b", 0.1884, 0.5, 0.7729], ["Ge", "1b", 0.6891, 0.5, 0.1126]], "relaxed_in": "r²SCAN", "starting_structure": "a calculated one from the Open Quantum Materials Database"}, "ground_state": {"method": "r²SCAN", "program": "our DFT code", "energy_above_hull_meV_per_atom": 0, "magnetic_order": "none"}, "notes_on_the_results": {"notes": ["By Löwdin's projections in our DFT code, Pt's d orbitals hold 8.95 electrons, and dxy + dx²−y² − (dxz + dyz)/2 − dz² is −0.03, with z along the axis of Vzz. These counts move charge from anions to cations, so they compare only between sites with like neighbours, and to about 0.03 electron. A positive imbalance makes Vzz more positive, but uneven p orbitals, which aren't counted, often outweigh it.", "The gradient at Pd1, Pd2, Pd3 and Pt is what is left of large parts that cancel. In our repeats of gradients over 0.3 × 10²¹ V/m² that passed our other checks, our DFT code's and VASP's sizes differed by over a quarter at 3 of 36 sites of Pd.", "At Pd1, Pd2, Pd3, Ge1, Ge2, Ge3 and Ge4, a coarser mesh of k-points may change the gradient by up to a quarter, or by 0.04 × 10²¹ V/m² where it is small."]}, "run_times": {"this_property": ["Our DFT code, r²SCAN single point with electric field gradients (8 atoms, 2,880 k-points): 72 s on 16 vCPUs (Intel Xeon).", "Our DFT code, r²SCAN single point with electric field gradients on a coarser k-mesh as a check (8 atoms, 1,400 k-points): 3.0 min on 4 vCPUs (Intel Xeon).", "Our DFT code, r²SCAN single point (8 atoms, 672 k-points): 25 s on 16 vCPUs (AMD EPYC).", "Together these used 38 vCPU-minutes."]}}